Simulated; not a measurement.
{"formula": "BaPd4CuSb2", "space_group": "R-3m", "property": "Bader charges", "method": {"name": "r²SCAN, with Bader's analysis of the density", "program": "our DFT code", "known_error": "In our tests on over 100 crystals, our DFT code's and VASP's mean charges of an element differed by 0.01 e in the median, and by about 0.3 e at most, in perchlorates, where our DFT code's match a calculation with all the electrons."}, "notes": ["Sites are numbered by element in the order of the structure's list, and are given only where an element's atoms differ by 0.05 e or more.", "A Bader charge is not an oxidation state: in a salt it's usually smaller, and in an alloy it also counts how the atoms share the space.", "Our own script averages the atoms' charges, and gives any maximum of the density on a bond between two like atoms of a non-metal or metalloid to those atoms.", "Electrons between the atoms, as in an electride, count as an atom's unless the density has a maximum there.", "The values leave out spin–orbit coupling."], "values": {"mean_charges_e": {"Ba": 1.28, "Pd": -0.49, "Cu": 0.28, "Sb": 0.2}, "charges_of_unlike_sites_e": {"Pd1": -0.28, "Pd2": -0.7}, "mean_basin_volumes_Å3": {"Ba": 28.1, "Pd": 20.1, "Cu": 11.3, "Sb": 23.0}}, "structure": {"cell": {"a": 4.471, "c": 28.703}, "sites": [["Ba", "3a", 0, 0, 0], ["Pd", "6c", 0, 0, 0.141], ["Pd", "6c", 0, 0, 0.413], ["Cu", "3b", 0, 0, 0.5], ["Sb", "6c", 0, 0, 0.2372]], "relaxed_in": "r²SCAN", "starting_structure": "a calculated one from the Alexandria database"}, "ground_state": {"method": "r²SCAN", "program": "our DFT code", "energy_above_hull_meV_per_atom": 101, "magnetic_order": "none"}, "run_times": {"this_property": ["Our DFT code, r²SCAN single point with Bader charges (8 atoms, 675 k-points): 28 s on 4 vCPUs (Intel Xeon)."]}}